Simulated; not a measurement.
{"formula": "YOI", "space_group": "P4/nmm", "property": "refractive index and optical absorption", "method": {"name": "r²SCAN+rVV10 by independent particles, moved to HSE06's gap, without excitons, local fields, phonons or spin–orbit coupling", "program": "dft", "known_error": "In our tests on 54 crystals with direct gaps over 1.2 eV, it missed the refractive index measured below the gap by 3% on average, while Abbe numbers were about a quarter too high, and absorption near the edge was often only half the measured."}, "notes": ["Local fields would lower the index and the absorption most for light polarised perpendicular to its layers. In our tests on four layered semiconductors, that index less the one within the layers was 0.2 to 0.6 too high, so a large birefringence may be half the real one, and a small one many times too small or of the wrong sign. If p, d or f levels of I form a band edge, spin–orbit coupling mixes them, which can brighten a weak or forbidden transition, though not one that parity forbids.", "The remaining notes are on the crystal's structure and ground state.", "The gap in r²SCAN+rVV10 is typically 20 to 30% too narrow, by our tests.", "With spin–orbit coupling a gap in r²SCAN+rVV10 is usually too narrow, so it needn't be nearer the real one than the gap without."], "caution": "Some of these results are doubtful; see the notes after them.", "structure": {"origin_choice": 2, "cell": {"a": 3.922, "c": 9.196}, "sites": [["Y", "2c", 0.25, 0.25, 0.118], ["O", "2a", 0.75, 0.25, 0], ["I", "2c", 0.25, 0.25, 0.6762]], "relaxed_in": "r²SCAN+rVV10", "starting_structure": "a calculated one from the Materials Project"}, "values": {"refractive_index_at_long_wavelengths": 2.12, "electronic_permittivity": 4.51, "refractive_index_at_589_nm": 2.18, "refractive_index_at_589_nm_by_polarisation": {"across c": 2.23, "along c": 2.09}, "birefringence_at_long_wavelengths": 0.119, "birefringence_at_589_nm": 0.134, "abbe_number": 26, "onset_of_direct_absorption_at_1_per_μm_eV": 5.19, "onset_above_band_gap_eV": 0.76, "onset_of_direct_absorption_at_10_per_μm_eV": 5.29, "direct_absorption_at_589_nm_per_μm": 0, "efficiency_of_an_ideal_solar_cell_0.5_μm_thick_by_direct_absorption_percent": 0.0}, "ground_state": {"method": "r²SCAN+rVV10", "program": "dft", "energy_above_hull_meV_per_atom": 0, "magnetic_order": "none"}, "notes_on_the_results": {"notes": ["Every transition is moved up by 0.55 eV, which makes the least direct gap 4.72 eV, as in HSE06. The band gap in HSE06 is 4.43 eV, and without phonons nothing is absorbed between the two.", "The transition across r²SCAN+rVV10's least direct gap, at Γ, is forbidden or nearly so: its Kane energy 2|p|²/m is under 0.01 eV. The first transition at that point whose mean Kane energy is 1 eV or more lies 0.48 eV higher.", "Direct absorption that is under 1 per μm, but can still matter in a thick piece, begins at the least direct gap of 4.72 eV.", "The polarisations' onsets lie close together: their spread, from where one reaches 1 per μm to where all do, is 0.07 eV.", "Up to 12 eV, the mean ε₂, smoothed by 0.1 eV, has peaks of 6.4 at 5.8 eV, 9.2 at 7.0 eV, 8.7 at 7.8 eV and 5.9 at 9.5 eV.", "Spin–orbit coupling, which is left out, narrows the least direct gap by 0.35 eV, and may move the onsets by as much.", "The onsets share the error of HSE06's gap. In our tests on crystals other than halides to which it gave 4 to 6 eV, HSE06 missed 14 measured band gaps by 0.4 eV on average, nearly always too narrow, and 28 edges of absorption by as much, either way.", "The remaining notes are on the crystal's structure and ground state.", "Learned potentials relaxed some other structures of this formula and put them higher, and DFT didn't calculate them, so one may still be lower."]}, "run_times": {"this_property": ["HSE06 single point with band energies (6 atoms, 36 k-points, bands at 4 k-points): 7 s on 16 vCPUs (AMD EPYC).", "r²SCAN+rVV10 single point with independent-particle optics (6 atoms, 147 k-points, 71 bands, k·p interpolation between the k-points): 31 s on 4 vCPUs (Intel Xeon).", "r²SCAN+rVV10 single point with independent-particle optics (6 atoms, 147 k-points, 1 k-point for the optics, 24 empty bands): 13 s on 4 vCPUs (Intel Xeon).", "Together these used 4.8 vCPU-minutes."]}}